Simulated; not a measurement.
{"formula": "Zr2NbMoC4", "space_group": "R3m", "property": "Bader charges", "method": {"name": "r²SCAN, with Bader's analysis of the density", "program": "our DFT code", "known_error": "In our tests on over 100 crystals, our DFT code's and VASP's mean charges of an element differed by 0.01 e in the median, and by about 0.3 e at most, in perchlorates, where our DFT code's match a calculation with all the electrons."}, "notes": ["Sites are numbered by element in the order of the structure's list, and are given only where an element's atoms differ by 0.05 e or more.", "A Bader charge is not an oxidation state: in a salt it's usually smaller, and in an alloy it also counts how the atoms share the space.", "Our own script averages the atoms' charges, and gives any maximum of the density on a bond between two like atoms of a non-metal or metalloid to those atoms.", "Electrons between the atoms, as in an electride, count as an atom's unless the density has a maximum there."], "structure": {"cell": {"a": 3.233, "c": 31.389}, "sites": [["Zr", "3a", 0, 0, 0], ["Zr", "3a", 0, 0, 0.2457], ["Nb", "3a", 0, 0, 0.4932], ["Mo", "3a", 0, 0, 0.7493], ["C", "3a", 0, 0, 0.1206], ["C", "3a", 0, 0, 0.3772], ["C", "3a", 0, 0, 0.6227], ["C", "3a", 0, 0, 0.8678]], "relaxed_in": "r²SCAN", "starting_structure": "a calculated one from the Materials Project"}, "values": {"mean_charges_e": {"Zr": 1.99, "Nb": 1.88, "Mo": 1.48, "C": -1.83}, "charges_of_unlike_sites_e": {"C1": -1.69, "C2": -1.73, "C3": -2.02, "C4": -1.9}, "mean_basin_volumes_Å3": {"Zr": 11.1, "Nb": 11.0, "Mo": 11.6, "C": 12.5}}, "ground_state": {"method": "r²SCAN", "program": "our DFT code", "energy_above_hull_meV_per_atom": 91, "magnetic_order": "none"}, "run_times": {"this_property": ["Our DFT code, r²SCAN single point with Bader charges (8 atoms, 1,024 k-points): 32 s on 4 vCPUs (Intel Xeon)."]}}